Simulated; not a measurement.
{"formula": "CrV2O6", "space_group": "P4_2/mnm", "property": "magnetocrystalline anisotropy and orbital moments", "method": {"name": "r²SCAN with spin–orbit coupling, by second variation with a local stand-in for r²SCAN's exchange–correlation kernel in the spins' response", "program": "dft", "known_error": "On 20 ferromagnetic metals in our tests, given their measured structures and orders, it had the measured easy direction for 15 and the anisotropy constant within a factor of two for 10, but another order can reverse its sign."}, "notes": ["The finest k-mesh has 1,728 points, with 104 empty bands and a smearing of 0.1 eV.", "An element's sites are numbered as they come in the structure.", "The remaining notes are on the crystal's structure and ground state.", "r²SCAN+U can choose the wrong magnetic order, or give one to a crystal that really has none."], "caution": "The crystal's structure or ground state is in some doubt; see the notes after the results.", "structure": {"cell": {"a": 4.527, "c": 8.586}, "sites": [["Cr", "2a", 0, 0, 0], ["V", "4e", 0, 0, 0.3307], ["O", "4f", 0.308, 0.308, 0], ["O", "8j", 0.3015, 0.3015, 0.3263]], "relaxed_in": "r²SCAN+U (U = 1 eV on Cr and 1 eV on V)", "starting_structure": "a guess, made by putting other elements into another crystal's structure, and relaxing or resizing it with learned potentials"}, "values": {"anisotropy_constant_MJ_per_m3": null}, "ground_state": {"method": "r²SCAN+U", "program": "dft", "energy_above_hull_meV_per_atom": 43, "magnetic_order": "ferromagnetic"}, "notes_on_the_results": {"notes": ["None of the figures below is given as a value, since it is an oxide or a halide that comes out as a metal, which is often false and then spoils the anisotropy.", "Spin–orbit coupling is added to the collinear state by second variation. In r²SCAN the spin moments within atomic spheres are Cr 2.27, V 0.61, O1 −0.07, O2 −0.05 μB. This calculation leaves out the U, so its moments and gap differ from the ground state's. The net spin moment gives μ₀M = 0.53 T. The magnetic atoms are taken to be those of Cr and V.", "The spins come out lying in the plane at right angles to c. Along c they cost 0.0070 meV per magnetic atom more, so K = −0.0382 MJ/m³, to within about 0.0176 from the k-points and their smearing.", "Orbital moments within atomic spheres, in second variation, with the spins along c and then along a, and positive where parallel to the atom's spin: Cr −0.027 and −0.027; V −0.013 and −0.015 μB.", "The remaining notes are on the crystal's structure and ground state.", "Another structure of this formula, one built by analogy with a form of CrTa₂O₆, in space group Pc, lies 13 meV per atom below the crystal.", "The crystal comes out as a metal with its U, which suits insulators: a U favours moments, and an order of charges or orbitals that would open a gap can be missed."]}, "run_times": {"this_property": ["r²SCAN single point with force-theorem magnetic anisotropy, 2 runs (18 atoms, 216 k-points, spin-polarised): 30 s and 63 s (1,728-point k-mesh for the non-self-consistent bands) on 16 vCPUs (AMD EPYC).", "pymatgen, Ewald sums of magnetic dipoles: 2 s on 4 vCPUs (AMD EPYC).", "Together these used 25 vCPU-minutes."]}}